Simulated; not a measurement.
{"formula": "Ti2FeCo3", "space_group": "R-3m", "property": "relaxed structure and formation energy", "method": {"name": "r²SCAN", "program": "dft", "known_error": "On magnetic metals in our tests, it missed measured formation enthalpies by 0.08 eV per atom and volumes by 2% on average. Its competing phases and elements may have used any of our builds. Put on one zero, their energies agreed within 0.13 meV per atom in nine of ten, but about one magnetic run in fifty ended in another state."}, "notes": ["A learned potential took the relaxation's first steps, and DFT finished it. No distortion of lower symmetry was looked for, except any that an order of spins or orbitals brings, so the crystal may be unstable against one.", "The hull is built from a list of measured and predicted phases of these elements, in the same method. Most of those were relaxed by a learned potential and then loosely by DFT, which in a few left the potential's cell as it was.", "In our tests the cohesive energies of 22 transition metals missed by 0.4 eV per atom on average, and a compound carries its elements' errors in proportion.", "The states at the Fermi level are averaged over about 0.1 eV.", "The formation energy is relative to ω-Ti (lower in r²SCAN than its usual form), ferromagnetic bcc Fe and ferromagnetic fcc Co (lower in r²SCAN than its usual form).", "Our list of phases has no other structure of this formula, so none was compared.", "r²SCAN puts the magnetic metals Cr, Fe and Co too low in energy beside many of their compounds, so one that has been made can seem unstable, most of all where that element is among its competing phases. In our tests, the formation energies of CoSb, Co₂P, Zr₂Co, HfCo₂, FeGe, FeSi and Cr₃Si lay about 0.1 to 0.2 eV per atom above measured ones, but those of Pt's alloys with Cr or Fe (CrPt₃, FePt, FePt₃ and Fe₃Pt) lay about as far below.", "r²SCAN can give a metal moments that are too large, or that the real one lacks, and can choose the wrong order."], "structure": {"cell": {"a": 4.783, "c": 11.543}, "sites": [["Ti", "6c", 0, 0, 0.3746], ["Fe", "3a", 0, 0, 0], ["Co", "9d", 0.5, 0, 0.5]], "relaxed_in": "r²SCAN", "before_relaxation": {"source": "a guess, made by putting other elements into another crystal's structure, and relaxing or resizing it with learned potentials", "space_group": "R-3m", "cell": {"a": 4.807, "c": 11.475}, "sites": [["Ti", "6c", 0, 0, 0.3738], ["Fe", "3a", 0, 0, 0], ["Co", "9d", 0.5, 0, 0.5]]}}, "values": {"formation_energy_eV_per_atom": -0.236, "energy_above_hull_meV_per_atom": 109, "cohesive_energy_eV_per_atom": 4.94, "band_gap_eV": 0.0, "states_at_fermi_level_per_eV_per_atom": 0.94, "unenhanced_sommerfeld_coefficient_mJ_per_K2_per_mol_of_atoms": 2.22, "density_g_per_cm3": 7.15, "volume_Å3_per_atom": 12.7, "magnetic_order": "ferrimagnetic", "kind_of_order_is_decided_in_this_method": true, "net_moment_μB_per_formula_unit": 4.66, "dimensions_of_bonding": 3, "is_polar": false, "nearest_neighbours_Å": {"Fe–Co": 2.37, "Ti–Co": 2.77}, "neighbours": {"Ti": "9 Co (3 at 2.77 and 6 at 2.80 Å), 3 Fe at 2.80 Å and 4 Ti (1 at 2.90 and 3 at 2.92 Å)", "Fe": "6 Co at 2.37 Å and 6 Ti at 2.80 Å [icosahedron]", "Co": "2 Fe at 2.37 Å, 4 Co at 2.39 Å and 6 Ti (2 at 2.77 and 4 at 2.80 Å) [icosahedron]"}, "lowest_mixture_of_other_formulas": [{"formula": "TiCo", "space_group": "Pm-3m", "share_of_atoms": 0.667, "formation_energy_eV_per_atom": -0.408, "structure_is_from": "the Materials Project"}, {"formula": "FeCo", "space_group": "Pm-3m", "share_of_atoms": 0.333, "formation_energy_eV_per_atom": -0.219, "structure_is_from": "the Materials Project"}], "energy_above_that_mixture_meV_per_atom": 109}, "notes_on_the_results": {"notes": ["The relaxed crystal is itself among the listed phases, one built by analogy with a form of Zr₂FeCo₃."]}, "run_times": {"relaxation_and_ground_state": ["The learned potential PET-OMat, first guess at the structure, which DFT may not use (6 atoms): 16 s on 4 vCPUs (AMD EPYC).", "r²SCAN single point, 3 runs (6 atoms, spin-polarised): from 15 s (5×5×5 k-mesh) to 3.8 min (676 k-points, light settings) on 4 vCPUs (AMD EPYC), summing to 4.6 min.", "r²SCAN single point, 4 runs (spin-polarised, light settings): from 49 s (6 atoms, 676 k-points) to 4.7 min (12 atoms, 320 k-points) on 16 vCPUs (AMD EPYC), summing to 10 min.", "r²SCAN relaxation (6 atoms, 8×8×8 k-mesh, spin-polarised, 7 steps): 13 s on 16 vCPUs (AMD EPYC).", "r²SCAN single point, 6 runs: from 7 s (6 atoms, 676 k-points, light settings) to 33 s (12 atoms, 338 k-points, spin-polarised, light settings) on 4 vCPUs (AMD EPYC), summing to 1.8 min.", "r²SCAN single point, 2 runs (12 atoms, spin-polarised, light settings): 12 s (320 k-points) and 30 s (392 k-points) on 16 vCPUs (AMD EPYC).", "r²SCAN single point, with its SCF unconverged, 2 runs (6 atoms, 676 k-points, spin-polarised, light settings): 4.5 to 5.1 min each on 4 vCPUs (AMD EPYC).", "r²SCAN single point, 2 runs (12 atoms, spin-polarised): 23 s (392 k-points, light settings) and 32 s (605 k-points) on 16 vCPUs (AMD EPYC).", "r²SCAN relaxation, 2 runs (12 atoms, spin-polarised): 34 s (256 k-points, 7 steps) and 45 s (240 k-points, 8 steps) on 16 vCPUs (AMD EPYC).", "r²SCAN single point with band energies (6 atoms, 11×11×11 k-mesh, bands at 288 k-points, spin-polarised): 15 s on 16 vCPUs (AMD EPYC).", "Together these used 4.8 vCPU-hours."]}}